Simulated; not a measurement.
{"pair": "Kr–Te", "atomic_numbers": [36, 52], "series": ["Short-range repulsion between Kr and another atom", "Short-range repulsion between Te and another atom"], "about": "The energy of two neutral atoms as they're pushed together, over that of the separate atoms in the same method. It sets how an ion scatters and slows in plasma etching, sputtering and implantation. Each value is that of the lowest electronic state found with the nuclei at rest. A real collision can be too fast to stay in that state, and can eject electrons, and in a solid the neighbours change the last few eV.", "method": "All-electron calculations in PySCF, spin-unrestricted, with scalar relativity (spin-free X2C), Gaussian nuclei, density fitting and no spin–orbit coupling. The basis is Dyall's uncontracted all-electron triple-zeta one, to which we added even-tempered diffuse functions, and d and f functions in its gaps. It has no counterpoise correction. Of the functionals, r²SCAN is the main one, and only ωB97M-V has a term for dispersion.", "search": "At each distance r²SCAN searched the spins and the numbers of filled σ, π, δ and φ orbitals, in the like double-zeta basis, with real orbitals and the symmetry C2v. It moved one electron at a time, tried the neighbouring distances' configurations and orbitals, and tried opposite spins on the two atoms. The other methods ranked up to twelve of its configurations within 2 eV of its lowest, in that basis. Its own lowest few and each of theirs were then run in the triple-zeta basis, where each method gives its lowest. They all start from r²SCAN's orbitals, so they can miss a state that it puts higher or lacks, as where Hartree–Fock would part the two spins further, or slide into another of the same symmetry. No solution's stability was tested, so one may be a saddle point, and too high. For each free atom, up to eight within 2 eV were run in every method. A d-block atom was also run from every high-spin filling of its s and d orbitals, and of their hybrids. Under about 100 eV, Hartree–Fock then made a like search of its own for the pair, and gives the lower of its two results. MP2 and CCSD(T) weren't run on that search's states.", "correlated_methods": "CCSD(T) is unrestricted MP2 in the triple-zeta basis, plus the difference between CCSD(T) and MP2 in the double-zeta one, without its highest empty orbitals. For the pair it's the lowest over the configurations that are lowest in r²SCAN, ωB97M-V or MP2. A run with an amplitude over 0.6 has broken down, and isn't counted, for the pair or for an atom. CCSD(T) also needs the same Hartree–Fock determinant in both bases. So under 100 eV it isn't given where a jump in the difference between their MP2 correlation energies suggests otherwise, as at about 0.2% of points. MP2 and CCSD(T) correlate the outer 24 of the 88 electrons, and are given only at distances where a gap still lies between those and the rest. In MP2 tests of four heavy pairs that freeze shallow shells, that raised the repulsion by up to 4% at 20 to 110 eV, and by up to 16% at a few eV.", "formulas": "ZBL, Kr–C and Molière aren't calculations of this pair. They're the general screened Coulomb formulas that simulators of sputtering and implantation use, with the last two on Firsov's screening length, as in SDTrimSP's manual (Mutzke et al., report IPP 2019-02).", "numerical_checks": "A sample of 89 pairs was searched again, about twice as widely. Atoms with open d shells are the hardest to search, and there is one such atom in 39 of those pairs, and two in 14. Of the sample's 1845 distances, the second search was over 0.05 eV lower at 5 (at worst by 0.08 eV, for Mg–La at 2.2 Å, or 4% of its energy of 2.11 eV), and the first at 4 (at worst by 0.12 eV, for Br–Zr at 2 Å, or 7.1% of its energy of -1.67 eV). At 24 test geometries of 12 pairs, a much finer grid, exact integrals on the same density, and dropping fewer nearly dependent functions each moved r²SCAN's repulsion by at most 0.004 eV, and at most 0.7%.", "lab_check": "This sort of pair hasn't been checked against measurements, which we have only for pairs of noble gases. Pairs of noble gases missed our check against 26 curves of 14 pairs, which were fitted to the scattering of fast beams between 1954 and 1974, and mostly come from one review (Leonas, Sov. Phys. Usp. 15, 266 (1973)). At the middles of those curves, from 0.4 to 78 eV, r²SCAN's closest approach is off by a mean 5.4% (the mark was 5%, the signed mean is +3.7% and the worst 13%), CCSD(T)'s by 5.4% and the ZBL formula's by 9.7%. In its changes between pairs, of a mean 0.61 Å, r²SCAN is off by 21% (the mark was a third), with the right sign in 219 of the 222 over 0.1 Å.", "free_atoms_in_r²SCAN": {"Kr": {"spin": 0, "highest_filled_level_eV": -9.65}, "Te": {"spin": 2, "highest_filled_level_eV": -5.5}}, "energies_eV": [{"distance_Å": 0.3, "r²SCAN": 10980.7, "LDA": 10953.1, "PBE0": 10973.8, "ωB97M-V": 10980.5, "Hartree–Fock": 10993.6, "ZBL": 11331.1, "Kr–C": 10736.2, "Molière": 11423.4}, {"distance_Å": 0.35, "r²SCAN": 7508.8, "LDA": 7485.5, "PBE0": 7504.1, "ωB97M-V": 7509.8, "Hartree–Fock": 7524.7, "ZBL": 7583.0, "Kr–C": 7172.2, "Molière": 7986.5}, {"distance_Å": 0.4, "r²SCAN": 5228.5, "LDA": 5209.5, "PBE0": 5224.7, "ωB97M-V": 5229.2, "Hartree–Fock": 5242.2, "MP2": 5238.3, "CCSD(T)": 5238.8, "ZBL": 5252.9, "Kr–C": 4947.8, "Molière": 5757.5}, {"distance_Å": 0.45, "r²SCAN": 3700.4, "LDA": 3684.8, "PBE0": 3698.0, "ωB97M-V": 3701.6, "Hartree–Fock": 3713.4, "MP2": 3708.6, "CCSD(T)": 3709.4, "ZBL": 3740.6, "Kr–C": 3503.0, "Molière": 4242.0}, {"distance_Å": 0.5, "r²SCAN": 2709.8, "LDA": 2696.3, "PBE0": 2707.6, "ωB97M-V": 2710.6, "Hartree–Fock": 2721.2, "MP2": 2716.4, "CCSD(T)": 2717.0, "ZBL": 2724.1, "Kr–C": 2534.1, "Molière": 3175.9}, {"distance_Å": 0.6, "r²SCAN": 1565.0, "LDA": 1555.1, "PBE0": 1563.4, "ωB97M-V": 1566.4, "Hartree–Fock": 1574.0, "MP2": 1569.8, "CCSD(T)": 1570.6, "ZBL": 1522.4, "Kr–C": 1396.4, "Molière": 1841.6}, {"distance_Å": 0.7, "r²SCAN": 948.0, "LDA": 939.6, "PBE0": 946.7, "ωB97M-V": 948.9, "Hartree–Fock": 956.7, "MP2": 951.6, "CCSD(T)": 952.4, "ZBL": 896.7, "Kr–C": 811.3, "Molière": 1101.8}, {"distance_Å": 0.8, "r²SCAN": 577.7, "LDA": 571.1, "PBE0": 576.7, "ωB97M-V": 578.4, "Hartree–Fock": 584.3, "MP2": 579.8, "CCSD(T)": 580.6, "ZBL": 549.2, "Kr–C": 490.0, "Molière": 673.7}, {"distance_Å": 0.9, "r²SCAN": 361.4, "LDA": 356.3, "PBE0": 360.7, "ωB97M-V": 362.0, "Hartree–Fock": 366.5, "MP2": 362.5, "CCSD(T)": 363.3, "ZBL": 346.8, "Kr–C": 304.5, "Molière": 418.6}, {"distance_Å": 1.0, "r²SCAN": 235.5, "LDA": 231.4, "PBE0": 235.0, "ωB97M-V": 236.0, "Hartree–Fock": 239.7, "MP2": 236.0, "CCSD(T)": 236.8, "ZBL": 224.7, "Kr–C": 193.3, "Molière": 263.4}, {"distance_Å": 1.1, "r²SCAN": 158.7, "LDA": 155.1, "PBE0": 158.2, "ωB97M-V": 159.1, "Hartree–Fock": 162.5, "MP2": 158.9, "CCSD(T)": 159.6, "ZBL": 148.8, "Kr–C": 124.7, "Molière": 167.4}, {"distance_Å": 1.2, "r²SCAN": 109.0, "LDA": 105.9, "PBE0": 108.6, "ωB97M-V": 109.3, "Hartree–Fock": 112.5, "MP2": 109.1, "CCSD(T)": 109.8, "ZBL": 100.5, "Kr–C": 81.39, "Molière": 107.3}, {"distance_Å": 1.3, "r²SCAN": 75.44, "LDA": 72.7, "PBE0": 75.09, "ωB97M-V": 75.66, "Hartree–Fock": 78.58, "MP2": 75.44, "CCSD(T)": 76.13, "ZBL": 69.09, "Kr–C": 53.66, "Molière": 69.25}, {"distance_Å": 1.4, "r²SCAN": 52.15, "LDA": 49.75, "PBE0": 51.83, "ωB97M-V": 52.31, "Hartree–Fock": 54.95, "MP2": 52.11, "CCSD(T)": 52.74, "ZBL": 48.28, "Kr–C": 35.65, "Molière": 44.96}, {"distance_Å": 1.5, "r²SCAN": 35.92, "LDA": 33.84, "PBE0": 35.64, "ωB97M-V": 36.03, "Hartree–Fock": 38.4, "MP2": 35.86, "CCSD(T)": 36.41, "ZBL": 34.25, "Kr–C": 23.83, "Molière": 29.34}, {"distance_Å": 1.6, "r²SCAN": 24.65, "LDA": 22.84, "PBE0": 24.41, "ωB97M-V": 24.73, "Hartree–Fock": 26.85, "MP2": 24.59, "CCSD(T)": 25.06, "ZBL": 24.63, "Kr–C": 16.01, "Molière": 19.23}, {"distance_Å": 1.8, "r²SCAN": 11.55, "LDA": 10.13, "PBE0": 11.37, "ωB97M-V": 11.57, "Hartree–Fock": 13.31, "MP2": 11.5, "CCSD(T)": 11.84, "ZBL": 13.19, "Kr–C": 7.322, "Molière": 8.357}, {"distance_Å": 2.0, "r²SCAN": 5.465, "LDA": 4.297, "PBE0": 5.315, "ωB97M-V": 5.436, "Hartree–Fock": 6.938, "MP2": 5.437, "CCSD(T)": 5.668, "ZBL": 7.353, "Kr–C": 3.393, "Molière": 3.677}, {"distance_Å": 2.2, "r²SCAN": 2.738, "LDA": 1.738, "PBE0": 2.611, "ωB97M-V": 2.667, "Hartree–Fock": 4.001, "MP2": 2.731, "CCSD(T)": 2.865, "ZBL": 4.224, "Kr–C": 1.589, "Molière": 1.634}, {"distance_Å": 2.4, "r²SCAN": 1.603, "LDA": 0.726, "PBE0": 1.49, "ωB97M-V": 1.489, "Hartree–Fock": 2.687, "MP2": 1.605, "CCSD(T)": 1.654, "ZBL": 2.484, "Kr–C": 0.75, "Molière": 0.732}, {"distance_Å": 2.6, "r²SCAN": 1.208, "LDA": 0.429, "PBE0": 1.1, "ωB97M-V": 1.047, "Hartree–Fock": 1.9, "MP2": 1.204, "CCSD(T)": 1.177, "ZBL": 1.487, "Kr–C": 0.357, "Molière": 0.33}, {"distance_Å": 2.8, "r²SCAN": 0.63, "LDA": 0.266, "PBE0": 0.63, "ωB97M-V": 0.663, "Hartree–Fock": 1.108, "MP2": 0.704, "CCSD(T)": 0.762, "ZBL": 0.902, "Kr–C": 0.171, "Molière": 0.15}, {"distance_Å": 3.0, "r²SCAN": 0.306, "LDA": 0.036, "PBE0": 0.315, "ωB97M-V": 0.317, "Hartree–Fock": 0.644, "MP2": 0.354, "CCSD(T)": 0.395, "ZBL": 0.553, "Kr–C": 0.082, "Molière": 0.068}, {"distance_Å": 3.25, "r²SCAN": 0.11, "LDA": -0.07, "PBE0": 0.125, "ωB97M-V": 0.105, "Hartree–Fock": 0.324, "MP2": 0.134, "CCSD(T)": 0.16, "ZBL": 0.303, "Kr–C": 0.033, "Molière": 0.026}, {"distance_Å": 3.5, "r²SCAN": 0.028, "LDA": -0.089, "PBE0": 0.044, "ωB97M-V": 0.017, "Hartree–Fock": 0.161, "MP2": 0.037, "CCSD(T)": 0.053, "ZBL": 0.168, "Kr–C": 0.013, "Molière": 0.01}, {"distance_Å": 3.75, "r²SCAN": -0.003, "LDA": -0.078, "PBE0": 0.01, "ωB97M-V": -0.015, "Hartree–Fock": 0.078, "MP2": -0.004, "CCSD(T)": 0.007, "ZBL": 0.094, "Kr–C": 0.005, "Molière": 0.004}], "closest_approach": {"about": "The turning point of a head-on collision with that energy in the centre-of-mass frame, by interpolating each method's energies.", "values": [{"energy_eV": 1, "distance_Å": {"r²SCAN": 2.67, "LDA": 2.319, "PBE0": 2.643, "ωB97M-V": 2.623, "Hartree–Fock": 2.838, "MP2": 2.68, "CCSD(T)": 2.682, "ZBL": 2.759, "Kr–C": 2.323, "Molière": 2.322}, "formulas'_errors_in_%_of_r²SCAN's_distance": {"ZBL": 3.3, "Kr–C": -13.0, "Molière": -13.0}, "of_the_methods_but_Hartree–Fock": {"spread_in_%_of_r²SCAN's_distance": 13.6, "against_ZBL": "all stop the atoms closer together"}}, {"energy_eV": 3, "distance_Å": {"r²SCAN": 2.171, "LDA": 2.08, "PBE0": 2.158, "ωB97M-V": 2.164, "Hartree–Fock": 2.341, "MP2": 2.17, "CCSD(T)": 2.185, "ZBL": 2.328, "Kr–C": 2.032, "Molière": 2.05}, "formulas'_errors_in_%_of_r²SCAN's_distance": {"ZBL": 7.3, "Kr–C": -6.4, "Molière": -5.6}, "of_the_methods_but_Hartree–Fock": {"spread_in_%_of_r²SCAN's_distance": 4.9, "against_ZBL": "all stop the atoms closer together"}}, {"energy_eV": 10, "distance_Å": {"r²SCAN": 1.838, "LDA": 1.803, "PBE0": 1.834, "ωB97M-V": 1.838, "Hartree–Fock": 1.885, "MP2": 1.837, "CCSD(T)": 1.845, "ZBL": 1.893, "Kr–C": 1.72, "Molière": 1.757}, "formulas'_errors_in_%_of_r²SCAN's_distance": {"ZBL": 3.0, "Kr–C": -6.4, "Molière": -4.4}, "of_the_methods_but_Hartree–Fock": {"spread_in_%_of_r²SCAN's_distance": 2.3, "against_ZBL": "all stop the atoms closer together"}}, {"energy_eV": 30, "distance_Å": {"r²SCAN": 1.548, "LDA": 1.531, "PBE0": 1.546, "ωB97M-V": 1.549, "Hartree–Fock": 1.569, "MP2": 1.547, "CCSD(T)": 1.552, "ZBL": 1.54, "Kr–C": 1.443, "Molière": 1.495}, "formulas'_errors_in_%_of_r²SCAN's_distance": {"ZBL": -0.5, "Kr–C": -6.8, "Molière": -3.4}, "of_the_methods_but_Hartree–Fock": {"spread_in_%_of_r²SCAN's_distance": 1.4, "against_ZBL": "they disagree on the sign"}}, {"energy_eV": 100, "distance_Å": {"r²SCAN": 1.223, "LDA": 1.215, "PBE0": 1.222, "ωB97M-V": 1.224, "Hartree–Fock": 1.233, "MP2": 1.223, "CCSD(T)": 1.225, "ZBL": 1.201, "Kr–C": 1.151, "Molière": 1.216}, "formulas'_errors_in_%_of_r²SCAN's_distance": {"ZBL": -1.8, "Kr–C": -5.9, "Molière": -0.6}, "of_the_methods_but_Hartree–Fock": {"spread_in_%_of_r²SCAN's_distance": 0.8, "against_ZBL": "all stop the atoms farther apart"}}, {"energy_eV": 300, "distance_Å": {"r²SCAN": 0.942, "LDA": 0.939, "PBE0": 0.942, "ωB97M-V": 0.943, "Hartree–Fock": 0.946, "MP2": 0.943, "CCSD(T)": 0.944, "ZBL": 0.933, "Kr–C": 0.903, "Molière": 0.972}, "formulas'_errors_in_%_of_r²SCAN's_distance": {"ZBL": -1.0, "Kr–C": -4.2, "Molière": 3.1}, "of_the_methods_but_Hartree–Fock": {"spread_in_%_of_r²SCAN's_distance": 0.5, "against_ZBL": "all stop the atoms farther apart"}}, {"energy_eV": 1000, "distance_Å": {"r²SCAN": 0.689, "LDA": 0.687, "PBE0": 0.689, "ωB97M-V": 0.689, "Hartree–Fock": 0.691, "MP2": 0.69, "CCSD(T)": 0.69, "ZBL": 0.679, "Kr–C": 0.661, "Molière": 0.719}, "formulas'_errors_in_%_of_r²SCAN's_distance": {"ZBL": -1.5, "Kr–C": -4.2, "Molière": 4.4}, "of_the_methods_but_Hartree–Fock": {"spread_in_%_of_r²SCAN's_distance": 0.4, "against_ZBL": "all stop the atoms farther apart"}}, {"energy_eV": 3000, "distance_Å": {"r²SCAN": 0.4832, "LDA": 0.4824, "PBE0": 0.483, "ωB97M-V": 0.4832, "Hartree–Fock": 0.4838, "MP2": 0.4835, "CCSD(T)": 0.4836, "ZBL": 0.4844, "Kr–C": 0.4736, "Molière": 0.51}, "formulas'_errors_in_%_of_r²SCAN's_distance": {"ZBL": 0.3, "Kr–C": -2.0, "Molière": 5.6}, "of_the_methods_but_Hartree–Fock": {"spread_in_%_of_r²SCAN's_distance": 0.2, "against_ZBL": "all stop the atoms closer together"}}]}, "momentum_transfer_cross_section": {"about": "The classical scattering integral of 1 − cos θ over the impact area, at that energy in the centre-of-mass frame, by our own quadrature. A calculated curve counts only where it's positive, so the pair's attraction is left out. The nuclear stopping is the energy that the moving atom loses to one at rest, integrated over the impact area, and so is that area times half its loss in a head-on collision. It's for the elements' mean masses, and leaves out electronic stopping.", "values": [{"energy_eV": 100, "area_Å²": {"r²SCAN": 5.46, "LDA": 5.39, "PBE0": 5.45, "ωB97M-V": 5.47, "Hartree–Fock": 5.54, "MP2": 5.46, "CCSD(T)": 5.48, "ZBL": 5.26, "Kr–C": 4.78, "Molière": 5.26}, "formulas'_errors_in_%_of_r²SCAN's_area": {"ZBL": -3.7, "Kr–C": -12.4, "Molière": -3.7}, "nuclear_stopping": {"Kr on Te": {"energy_in_the_laboratory_eV": 166, "eV_Å²": {"r²SCAN": 433.0, "ZBL": 417.0}}, "Te on Kr": {"energy_in_the_laboratory_eV": 252, "eV_Å²": {"r²SCAN": 659.0, "ZBL": 635.0}}}}, {"energy_eV": 300, "area_Å²": {"r²SCAN": 3.34, "LDA": 3.32, "PBE0": 3.34, "ωB97M-V": 3.35, "Hartree–Fock": 3.37, "MP2": 3.35, "CCSD(T)": 3.35, "ZBL": 3.24, "Kr–C": 3.03, "Molière": 3.46}, "formulas'_errors_in_%_of_r²SCAN's_area": {"ZBL": -3.1, "Kr–C": -9.4, "Molière": 3.4}, "nuclear_stopping": {"Kr on Te": {"energy_in_the_laboratory_eV": 497, "eV_Å²": {"r²SCAN": 795.0, "ZBL": 771.0}}, "Te on Kr": {"energy_in_the_laboratory_eV": 757, "eV_Å²": {"r²SCAN": 1210.0, "ZBL": 1170.0}}}}, {"energy_eV": 1000, "area_Å²": {"r²SCAN": 1.83, "LDA": 1.82, "PBE0": 1.83, "ωB97M-V": 1.83, "Hartree–Fock": 1.84, "MP2": 1.83, "CCSD(T)": 1.83, "ZBL": 1.78, "Kr–C": 1.68, "Molière": 1.98}, "formulas'_errors_in_%_of_r²SCAN's_area": {"ZBL": -2.8, "Kr–C": -8.0, "Molière": 8.5}, "nuclear_stopping": {"Kr on Te": {"energy_in_the_laboratory_eV": 1657, "eV_Å²": {"r²SCAN": 1450.0, "ZBL": 1410.0}}, "Te on Kr": {"energy_in_the_laboratory_eV": 2523, "eV_Å²": {"r²SCAN": 2210.0, "ZBL": 2140.0}}}}, {"energy_eV": 3000, "area_Å²": {"r²SCAN": 0.954, "LDA": 0.951, "PBE0": 0.953, "ωB97M-V": 0.954, "Hartree–Fock": 0.957, "MP2": 0.956, "CCSD(T)": 0.956, "ZBL": 0.943, "Kr–C": 0.898, "Molière": 1.06}, "formulas'_errors_in_%_of_r²SCAN's_area": {"ZBL": -1.2, "Kr–C": -5.8, "Molière": 11.2}, "nuclear_stopping": {"Kr on Te": {"energy_in_the_laboratory_eV": 4970, "eV_Å²": {"r²SCAN": 2270.0, "ZBL": 2240.0}}, "Te on Kr": {"energy_in_the_laboratory_eV": 7568, "eV_Å²": {"r²SCAN": 3450.0, "ZBL": 3410.0}}}}]}, "electronic_states": {"about": "In r²SCAN. The screening is the energy as a share of the bare nuclei's repulsion. The spin is the excess of electrons with one spin over those with the other, or 2S. Where S² is well over S(S + 1), the determinant mixes several spin states, and its spin needn't be the true ground state's. Other methods' spins are given where their lowest configuration's differs. A dipole is positive if the second atom's end is. The next configuration's energy is over the lowest's, and is given only where one that was run lies within 1 eV. It has to differ in its numbers of σ, π, δ or φ electrons, or of doubly filled orbitals.", "values": [{"distance_Å": 0.3, "screening": 0.122, "electrons": "32 σ, 38 π, 14 δ, 4 φ", "spin": 4, "S²": 6.03, "highest_filled_level_eV": -4.45, "dipole_D": -2.94, "starts_tried": 18}, {"distance_Å": 0.35, "screening": 0.0975, "electrons": "32 σ, 38 π, 14 δ, 4 φ", "spin": 4, "S²": 6.02, "highest_filled_level_eV": -3.31, "dipole_D": -4.03, "spin_in_other_methods": {"LDA": 2}, "next_configuration_eV": 0.36, "starts_tried": 24}, {"distance_Å": 0.4, "screening": 0.0776, "electrons": "34 σ, 36 π, 14 δ, 4 φ", "spin": 2, "S²": 2.0, "highest_filled_level_eV": -3.05, "dipole_D": -2.94, "next_configuration_eV": 0.68, "starts_tried": 26}, {"distance_Å": 0.45, "screening": 0.0618, "electrons": "35 σ, 36 π, 14 δ, 3 φ", "spin": 4, "S²": 6.01, "highest_filled_level_eV": -3.44, "dipole_D": 0.09, "next_configuration_eV": 0.38, "starts_tried": 23}, {"distance_Å": 0.5, "screening": 0.0503, "electrons": "36 σ, 36 π, 14 δ, 2 φ", "spin": 4, "S²": 6.01, "highest_filled_level_eV": -3.54, "dipole_D": -0.26, "next_configuration_eV": 0.03, "starts_tried": 32}, {"distance_Å": 0.6, "screening": 0.0348, "electrons": "36 σ, 38 π, 14 δ", "spin": 4, "S²": 6.01, "highest_filled_level_eV": -4.31, "dipole_D": -2.04, "starts_tried": 22}, {"distance_Å": 0.7, "screening": 0.0246, "electrons": "36 σ, 40 π, 12 δ", "spin": 0, "S²": 0.0, "highest_filled_level_eV": -3.82, "dipole_D": -3.43, "next_configuration_eV": 0.36, "starts_tried": 21}, {"distance_Å": 0.8, "screening": 0.0171, "electrons": "36 σ, 40 π, 12 δ", "spin": 0, "S²": 0.0, "highest_filled_level_eV": -3.79, "dipole_D": -3.14, "starts_tried": 12}, {"distance_Å": 0.9, "screening": 0.0121, "electrons": "36 σ, 40 π, 12 δ", "spin": 0, "S²": 0.0, "highest_filled_level_eV": -3.91, "dipole_D": -3.15, "starts_tried": 11}, {"distance_Å": 1.0, "screening": 0.00874, "electrons": "36 σ, 40 π, 12 δ", "spin": 0, "S²": 0.0, "highest_filled_level_eV": -4.06, "dipole_D": -3.42, "starts_tried": 11}, {"distance_Å": 1.1, "screening": 0.00648, "electrons": "36 σ, 40 π, 12 δ", "spin": 0, "S²": 0.0, "highest_filled_level_eV": -4.16, "dipole_D": -3.74, "starts_tried": 11}, {"distance_Å": 1.2, "screening": 0.00485, "electrons": "36 σ, 40 π, 12 δ", "spin": 0, "S²": 0.0, "highest_filled_level_eV": -4.22, "dipole_D": -3.98, "starts_tried": 7}, {"distance_Å": 1.3, "screening": 0.00364, "electrons": "36 σ, 40 π, 12 δ", "spin": 0, "S²": 0.0, "highest_filled_level_eV": -4.28, "dipole_D": -4.1, "starts_tried": 6}, {"distance_Å": 1.4, "screening": 0.00271, "electrons": "36 σ, 40 π, 12 δ", "spin": 0, "S²": 0.0, "highest_filled_level_eV": -4.35, "dipole_D": -4.13, "starts_tried": 6}, {"distance_Å": 1.5, "screening": 0.002, "electrons": "36 σ, 40 π, 12 δ", "spin": 0, "S²": 0.0, "highest_filled_level_eV": -4.43, "dipole_D": -4.11, "starts_tried": 6}, {"distance_Å": 1.6, "screening": 0.00146, "electrons": "36 σ, 40 π, 12 δ", "spin": 0, "S²": 0.0, "highest_filled_level_eV": -4.52, "dipole_D": -4.07, "starts_tried": 6}, {"distance_Å": 1.8, "screening": 0.000771, "electrons": "36 σ, 40 π, 12 δ", "spin": 0, "S²": 0.0, "highest_filled_level_eV": -4.71, "dipole_D": -3.94, "starts_tried": 5}, {"distance_Å": 2.0, "screening": 0.000405, "electrons": "36 σ, 40 π, 12 δ", "spin": 0, "S²": 0.0, "highest_filled_level_eV": -4.88, "dipole_D": -3.74, "starts_tried": 7}, {"distance_Å": 2.2, "screening": 0.000223, "electrons": "36 σ, 40 π, 12 δ", "spin": 0, "S²": 0.0, "highest_filled_level_eV": -5.01, "dipole_D": -3.48, "starts_tried": 7}, {"distance_Å": 2.4, "screening": 0.000143, "electrons": "36 σ, 40 π, 12 δ", "spin": 0, "S²": 0.0, "highest_filled_level_eV": -5.14, "dipole_D": -3.15, "next_configuration_eV": 0.77, "starts_tried": 7}, {"distance_Å": 2.6, "screening": 0.000117, "electrons": "36 σ, 40 π, 12 δ", "spin": 0, "S²": 0.0, "highest_filled_level_eV": -5.26, "dipole_D": -2.76, "spin_in_other_methods": {"Hartree–Fock": 2}, "next_configuration_eV": 0.03, "starts_tried": 10}, {"distance_Å": 2.8, "screening": 6.54e-05, "electrons": "37 σ, 39 π, 12 δ", "spin": 2, "S²": 2.01, "highest_filled_level_eV": -5.21, "dipole_D": -1.49, "next_configuration_eV": 0.51, "starts_tried": 11}, {"distance_Å": 3.0, "screening": 3.4e-05, "electrons": "37 σ, 39 π, 12 δ", "spin": 2, "S²": 2.01, "highest_filled_level_eV": -5.28, "dipole_D": -1.1, "next_configuration_eV": 0.57, "starts_tried": 11}, {"distance_Å": 3.25, "screening": 1.32e-05, "electrons": "37 σ, 39 π, 12 δ", "spin": 2, "S²": 2.01, "highest_filled_level_eV": -5.36, "dipole_D": -0.71, "next_configuration_eV": 0.31, "starts_tried": 11}, {"distance_Å": 3.5, "screening": 3.57e-06, "electrons": "37 σ, 39 π, 12 δ", "spin": 2, "S²": 2.01, "highest_filled_level_eV": -5.41, "dipole_D": -0.45, "next_configuration_eV": 0.16, "starts_tried": 11}, {"distance_Å": 3.75, "screening": -4.69e-07, "electrons": "37 σ, 39 π, 12 δ", "spin": 2, "S²": 2.01, "highest_filled_level_eV": -5.45, "dipole_D": -0.28, "next_configuration_eV": 0.08, "starts_tried": 11}]}, "convergence_with_the_basis": [{"distance_Å": 0.5, "r²SCAN_eV": {"double_zeta": 2736.2, "triple_zeta": 2709.8, "quadruple_zeta": 2703.0}, "triple_over_quadruple_in_%": 0.3}, {"distance_Å": 0.9, "r²SCAN_eV": {"double_zeta": 364.2, "triple_zeta": 361.4, "quadruple_zeta": 360.5}, "triple_over_quadruple_in_%": 0.3}, {"distance_Å": 1.5, "r²SCAN_eV": {"double_zeta": 36.14, "triple_zeta": 35.92, "quadruple_zeta": 35.76}, "triple_over_quadruple_in_%": 0.4}, {"distance_Å": 2.2, "r²SCAN_eV": {"double_zeta": 2.775, "triple_zeta": 2.738, "quadruple_zeta": 2.704}, "triple_over_quadruple_in_%": 1.3}], "against_VASP": {"about": "How close VASP's PAW files can come. These are other runs than those above: r²SCAN without spin and with Fermi smearing of 0.3 eV, for the pair and its atoms, so that both codes treat spin and occupations alike. The values are free energies. VASP had its PBE-made files, a cubic box of 11 Å and the stated cutoff. Its error is against PySCF with all electrons, and includes those of its frozen cores, its overlapping spheres, its cutoff and its box, and that of PySCF's basis. The box's reached 3.5% in tests with Cs, at 3 eV. VASP's error is given as a percentage only where the all-electron repulsion is over 3 eV. A null is a run that didn't converge or finish, as VASP's may not where its spheres overlap far.", "values": [{"distance_Å": 1.0, "all_electrons_eV": 235.5, "VASP_eV": {"Kr and Te at 400 eV": 215.3, "Kr_GW and Te_sv_GW at 900 eV": 195.7}, "error_in_%": {"Kr and Te at 400 eV": -8.6, "Kr_GW and Te_sv_GW at 900 eV": -16.9}}, {"distance_Å": 1.1, "all_electrons_eV": 158.7, "VASP_eV": {"Kr and Te at 400 eV": 157.8, "Kr_GW and Te_sv_GW at 900 eV": 138.0}, "error_in_%": {"Kr and Te at 400 eV": -0.5, "Kr_GW and Te_sv_GW at 900 eV": -13.0}}, {"distance_Å": 1.2, "all_electrons_eV": 109.0, "VASP_eV": {"Kr and Te at 400 eV": 112.5, "Kr_GW and Te_sv_GW at 900 eV": 100.6}, "error_in_%": {"Kr and Te at 400 eV": 3.2, "Kr_GW and Te_sv_GW at 900 eV": -7.8}}, {"distance_Å": 1.3, "all_electrons_eV": 75.42, "VASP_eV": {"Kr and Te at 400 eV": 78.64, "Kr_GW and Te_sv_GW at 900 eV": 73.33}, "error_in_%": {"Kr and Te at 400 eV": 4.3, "Kr_GW and Te_sv_GW at 900 eV": -2.8}}, {"distance_Å": 1.4, "all_electrons_eV": 52.13, "VASP_eV": {"Kr and Te at 400 eV": 54.28, "Kr_GW and Te_sv_GW at 900 eV": 52.49}, "error_in_%": {"Kr and Te at 400 eV": 4.1, "Kr_GW and Te_sv_GW at 900 eV": 0.7}}, {"distance_Å": 1.5, "all_electrons_eV": 35.9, "VASP_eV": {"Kr and Te at 400 eV": 37.22, "Kr_GW and Te_sv_GW at 900 eV": 36.7}, "error_in_%": {"Kr and Te at 400 eV": 3.7, "Kr_GW and Te_sv_GW at 900 eV": 2.2}}, {"distance_Å": 1.6, "all_electrons_eV": 24.63, "VASP_eV": {"Kr and Te at 400 eV": 25.43, "Kr_GW and Te_sv_GW at 900 eV": 25.16}, "error_in_%": {"Kr and Te at 400 eV": 3.2, "Kr_GW and Te_sv_GW at 900 eV": 2.1}}, {"distance_Å": 1.8, "all_electrons_eV": 11.53, "VASP_eV": {"Kr and Te at 400 eV": 11.8, "Kr_GW and Te_sv_GW at 900 eV": 11.57}, "error_in_%": {"Kr and Te at 400 eV": 2.3, "Kr_GW and Te_sv_GW at 900 eV": 0.3}}, {"distance_Å": 2.0, "all_electrons_eV": 5.443, "VASP_eV": {"Kr and Te at 400 eV": 5.517, "Kr_GW and Te_sv_GW at 900 eV": 5.412}, "error_in_%": {"Kr and Te at 400 eV": 1.4, "Kr_GW and Te_sv_GW at 900 eV": -0.6}}, {"distance_Å": 2.2, "all_electrons_eV": 2.693, "VASP_eV": {"Kr and Te at 400 eV": 2.721, "Kr_GW and Te_sv_GW at 900 eV": 2.667}}]}, "run_times": ["a free atom's levels in PySCF, in r²SCAN and then Hartree–Fock, to choose its frozen core, 2 runs (1 atoms): 3 to 5 s each on 16 vCPUs (AMD EPYC, Intel Xeon).", "all-electron runs of a free atom in PySCF: a search of its configurations in r²SCAN, and then LDA, PBE0, ωB97M-V, Hartree–Fock, MP2 and CCSD(T), 2 runs (1 atoms): 44 to 67 s each on 16 vCPUs (AMD EPYC, Intel Xeon).", "all-electron runs of the pair at each distance in PySCF: a search of its configurations in r²SCAN, and then LDA, PBE0, ωB97M-V, Hartree–Fock, MP2 and CCSD(T) (2 atoms): 3,572 s on 32 vCPUs (AMD EPYC).", "a search of the pair's configurations, in all-electron Hartree–Fock in PySCF (2 atoms): 1,091 s on 16 vCPUs (Intel Xeon).", "all-electron r²SCAN single points without spin in PySCF, of the pair and its atoms (2 atoms): 97 s on 16 vCPUs (AMD EPYC)."]}